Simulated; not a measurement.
{"formula": "Hf3Au2Ga4", "space_group": "C2/m", "property": "Mössbauer parameters", "of": {"nucleus": "197Au"}, "method": {"name": "r²SCAN", "program": "dft", "known_error": "Those of linear gold(I) were 11 to 38% too small, and those of square-planar gold(III) up to 1.9 mm/s off, most of all where the measured one is near zero."}, "notes": ["Spin–orbit coupling is left out, which can move the gradients at and beside Hf and Au. In our tests it moved some heavy elements' by next to nothing, and Bi's in Bi₂Se₃ by over half.", "The line was fitted to shifts from −1.47 to +2.45 mm/s, so one outside that range may be further off."], "structure": {"cell": {"a": 9.865, "b": 4.391, "c": 8.22, "beta": 117.44}, "sites": [["Hf", "2a", 0, 0, 0], ["Hf", "4i", 0.3397, 0, 0.3255], ["Au", "4i", 0.3761, 0, 0.7128], ["Ga", "4i", 0.063, 0, 0.3972], ["Ga", "4i", 0.2761, 0, 0.9464]], "relaxed_in": "r²SCAN", "starting_structure": "a calculated one from the Alexandria database"}, "values": {"sites": {"Au": {"isomer_shift_mm_per_s": null, "quadrupole_splitting_mm_per_s": 1.14, "Vzz_1e21_V_per_m2": 10.8, "asymmetry": 0.11, "Vzz_axis": "at 85° to its shortest bond (to Ga)"}}}, "ground_state": {"method": "r²SCAN", "program": "dft", "energy_above_hull_meV_per_atom": null, "magnetic_order": "none"}, "notes_on_the_results": {"notes": ["The parameters are for atoms at rest. Velocities are for the γ ray of 77.3 keV. The splitting has the sign of eQVzz, for the ground level's tabulated quadrupole moment Q of +547 mb (Stone, IAEA, INDC(NDS)-0833, 2021).", "At Au the isomer shift comes out as +3.63 mm/s.", "By Löwdin's projections in the DFT code, Au's d orbitals hold 9.49 electrons, and dxy + dx²−y² − (dxz + dyz)/2 − dz² is −0.08, with z along the axis of Vzz. These counts move charge from anions to cations, so they compare only between sites with like neighbours, and to about 0.03 electron. A positive imbalance makes Vzz more positive, but uneven p orbitals, which aren't counted, often outweigh it.", "The isomer shift is against a source in Pt, from the density at the nucleus by a straight line that is fitted to the measured shifts of 12 sites. It misses those by nearly a fifth of their range, so the shift isn't given as a value.", "The remaining notes are on the crystal's structure and ground state.", "We don't give the energy above the hull, which is in doubt."]}, "run_times": {"this_property": ["r²SCAN single point with electric field gradients (9 atoms, 2,673 k-points): 44 s on 16 vCPUs (Intel Xeon).", "r²SCAN single point with electric field gradients on a coarser k-mesh as a check (9 atoms, 1,344 k-points): 53 s on 16 vCPUs (Intel Xeon).", "r²SCAN single point (9 atoms, 576 k-points): 28 s on 16 vCPUs (Intel Xeon).", "Together these used 33 vCPU-minutes."]}}